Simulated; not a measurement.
{"formula": "ScInS2", "space_group": "P6_3/mmc", "property": "refractive index and optical absorption", "method": {"name": "r²SCAN by independent particles, moved to HSE06's gap, without excitons, local fields, phonons or spin–orbit coupling", "program": "dft", "known_error": "In our tests on 54 crystals with direct gaps over 1.2 eV, it missed the refractive index measured below the gap by 3% on average, while Abbe numbers were about a quarter too high, and absorption near the edge was often only half the measured."}, "structure": {"cell": {"a": 3.738, "c": 14.89}, "sites": [["Sc", "2a", 0, 0, 0], ["In", "2c", "1/3", "2/3", 0.25], ["S", "4f", "1/3", "2/3", 0.5967]], "relaxed_in": "r²SCAN", "starting_structure": "a calculated one, made by putting other elements into a structure from the Materials Project or the Crystallography Open Database and relaxing it with the learned potential PET-OMat"}, "values": {"refractive_index_at_long_wavelengths": 2.96, "electronic_permittivity": 8.78, "refractive_index_at_589_nm": 3.38, "refractive_index_at_589_nm_by_polarisation": {"across c": 3.36, "along c": 3.43}, "birefringence_at_long_wavelengths": 0.094, "birefringence_at_589_nm": 0.076, "abbe_number": null, "onset_of_direct_absorption_at_1_per_μm_eV": 2.52, "onset_above_band_gap_eV": 1.6, "onset_of_direct_absorption_at_10_per_μm_eV": 2.68, "direct_absorption_at_589_nm_per_μm": 0, "efficiency_of_an_ideal_solar_cell_0.5_μm_thick_by_direct_absorption_percent": 3.4}, "ground_state": {"method": "r²SCAN", "program": "dft", "energy_above_hull_meV_per_atom": 42, "magnetic_order": "none"}, "notes_on_the_results": {"notes": ["Every transition is moved up by 0.60 eV, which makes the least direct gap 2.22 eV, as in HSE06. The band gap in HSE06 is 0.92 eV, and without phonons nothing is absorbed between the two.", "The transition across r²SCAN's least direct gap, at Γ, is weak: its Kane energy 2|p|²/m is 0.09 eV, as a mean over polarisations (0.13 across c and 0.00 along c). That is summed over the 4 transitions within about 0.03 eV of the lowest. The first transition at that point whose mean Kane energy is 1 eV or more lies 0.44 eV higher.", "Direct absorption that is under 1 per μm, but can still matter in a thick piece, begins at the least direct gap of 2.22 eV.", "The polarisations' onsets lie close together: their spread, from where one reaches 1 per μm to where all do, is 0.03 eV.", "Up to 9 eV, the mean ε₂, smoothed, has peaks of 15 at 4.2 eV and 15 at 5.2 eV.", "The mean index rises by 0.6923 from 656 to 486 nm, for an Abbe number of 3.4, which doesn't count, since the crystal absorbs at or near those wavelengths.", "Sunlight (AM1.5G) offers 51.9 mA/cm² above the band gap of 0.92 eV, of which a film 500 nm thick on a mirror, with no reflection at its front, absorbs 6.4 by direct transitions. With only the radiative loss of a perfect absorber with that gap, a film's efficiency would be 3.4%. With so indirect a gap a real film also absorbs with a phonon's help, as silicon does, and could be far more efficient.", "The onsets share the error of HSE06's gap. In our tests on 27 semiconductors to which it gave under 1 eV, HSE06 missed the measured gap by 0.2 eV on average.", "The remaining notes are on the crystal's structure and ground state.", "At its size, the gap in r²SCAN is typically 20 to 40% too narrow, by our tests, and can be under half the real one."]}, "run_times": {"this_property": ["HSE06 single point with band energies (8 atoms, 98 k-points, bands at 6 k-points): 17 s on 16 vCPUs (Intel Xeon Platinum 8488C).", "r²SCAN single point with independent-particle optics, 2 runs (8 atoms, 300 k-points): 10 s (1 k-point for the optics, 24 empty bands) and 2.6 min (45 empty bands) on 4 vCPUs (AMD EPYC).", "Together these used 16 vCPU-minutes."]}}